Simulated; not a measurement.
{"formula": "Nb3Rh2Ir", "space_group": "P4/mmm", "property": "Bader charges", "method": {"name": "r²SCAN, with Bader's analysis of the density", "program": "our DFT code", "known_error": "In our tests on over 100 crystals, our DFT code's and VASP's mean charges of an element differed by 0.01 e in the median, and by about 0.3 e at most, in perchlorates, where our DFT code's match a calculation with all the electrons."}, "notes": ["Sites are numbered by element in the order of the structure's list, and are given only where an element's atoms differ by 0.05 e or more.", "A Bader charge is not an oxidation state: in a salt it's usually smaller, and in an alloy it also counts how the atoms share the space.", "Our own script averages the atoms' charges, and gives any maximum of the density on a bond between two like atoms of a non-metal or metalloid to those atoms.", "Electrons between the atoms, as in an electride, count as an atom's unless the density has a maximum there.", "The values leave out spin–orbit coupling."], "structure": {"cell": {"a": 2.853, "c": 11.571}, "sites": [["Nb", "1a", 0, 0, 0], ["Nb", "2g", 0, 0, 0.3331], ["Rh", "2h", 0.5, 0.5, 0.1652], ["Ir", "1d", 0.5, 0.5, 0.5]], "relaxed_in": "r²SCAN", "starting_structure": "a calculated one from the Alexandria database"}, "values": {"mean_charges_e": {"Nb": 1.1, "Rh": -1.04, "Ir": -1.22}, "charges_of_unlike_sites_e": {"Nb1": 1.04, "Nb2": 1.13}, "mean_basin_volumes_Å3": {"Nb": 13.3, "Rh": 17.7, "Ir": 18.9}}, "ground_state": {"method": "r²SCAN", "program": "our DFT code", "energy_above_hull_meV_per_atom": 41, "magnetic_order": "none"}, "run_times": {"this_property": ["Our DFT code, r²SCAN single point with Bader charges (6 atoms, 864 k-points): 15 s on 4 vCPUs (AMD EPYC)."]}}